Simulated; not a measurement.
{"formula": "C20H20N4", "space_group": "P-1", "property": "Bader charges", "method": {"name": "r²SCAN+rVV10, with Bader's analysis of the density", "program": "our DFT code", "known_error": "In our tests on over 100 crystals, our DFT code's and VASP's mean charges of an element differed by 0.01 e in the median, and by about 0.3 e at most, in perchlorates, where our DFT code's match a calculation with all the electrons."}, "notes": ["Sites are numbered by element in the order of the structure's list, and are given only where an element's atoms differ by 0.05 e or more.", "A Bader charge is not an oxidation state: in a salt it's usually smaller, and in an alloy it also counts how the atoms share the space.", "Our own script averages the atoms' charges, and gives any maximum of the density on a bond between two like atoms of a non-metal or metalloid to those atoms.", "The remaining notes are on the crystal's structure and ground state.", "In a crystal of molecules, the gap in r²SCAN+rVV10 was typically 35 to 45% narrower than by G₀W₀ in our tests."], "values": {"mean_charges_e": {"C": 0.2, "H": 0.04, "N": -1.2}, "charges_of_unlike_sites_e": {"C1": 0.36, "C2": 0.34, "C3": -0.01, "C4": 0.36, "C5": -0.01, "C6": 0.91, "C7": -0.02, "C8": -0.02, "C9": -0.03, "C10": 0.08, "H1": 0.02, "H2": -0.01, "H3": 0.08, "H4": 0.1, "H5": 0.05, "H6": 0.05, "H7": 0.08, "H8": 0.0, "H9": 0.05, "H10": 0.02, "N1": -1.09, "N2": -1.3}, "mean_basin_volumes_Å3": {"C": 9.7, "H": 6.5, "N": 17.2}}, "structure": {"cell": {"a": 6.458, "b": 8.005, "c": 8.555, "alpha": 82.53, "beta": 69.73, "gamma": 72.8}, "sites": [["C", "2i", 0.0019, 0.172, 0.0153], ["C", "2i", 0.1972, 0.0155, 0.0265], ["C", "2i", 0.2749, 0.8343, 0.3738], ["C", "2i", 0.2917, 0.7102, 0.1092], ["C", "2i", 0.3013, 0.3987, 0.6412], ["C", "2i", 0.3162, 0.2837, 0.3874], ["C", "2i", 0.3705, 0.8366, 0.4955], ["C", "2i", 0.3895, 0.7186, 0.2431], ["C", "2i", 0.3988, 0.3972, 0.762], ["C", "2i", 0.4167, 0.2804, 0.5119], ["H", "2i", 0.0678, 0.2855, 0.9656], ["H", "2i", 0.1204, 0.7975, 0.8577], ["H", "2i", 0.1109, 0.9243, 0.3776], ["H", "2i", 0.138, 0.4906, 0.6459], ["H", "2i", 0.2214, 0.5963, 0.1385], ["H", "2i", 0.2794, 0.0449, 0.1075], ["H", "2i", 0.2823, 0.9279, 0.5961], ["H", "2i", 0.3261, 0.9899, 0.9009], ["H", "2i", 0.3089, 0.4876, 0.8632], ["H", "2i", 0.4347, 0.6832, -0.0098], ["N", "2i", 0.1104, 0.8628, 0.0936], ["N", "2i", 0.2313, 0.2906, 0.2867]], "relaxed_in": "r²SCAN+rVV10", "starting_structure": "a measured one from the Crystallography Open Database"}, "ground_state": {"method": "r²SCAN+rVV10", "program": "our DFT code", "energy_above_hull_meV_per_atom": 202, "magnetic_order": "none"}, "run_times": {"this_property": ["Our DFT code, r²SCAN+rVV10 single point with Bader charges (44 atoms, 120 k-points): 23 s on 16 vCPUs (AMD EPYC)."]}}